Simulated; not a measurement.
{"formula": "BaCoRhO6", "space_group": "P1", "property": "infrared spectrum", "method": {"name": "r²SCAN+U (U = 2.3 eV on Co), from the harmonic vibrations at Γ and the Born charges, with those charges from Berry phases, and with the electronic permittivity in HSE06", "program": "dft", "known_error": "In our tests of r²SCAN on 200 measured infrared and Raman lines of 41 crystals, half of the frequencies were within 1.6% and nine in ten within 7%, soft ones worst, but no intensity was compared with a measurement; none of those tests was on a magnet."}, "notes": ["In our tests HSE06's electronic permittivity was 5% below the measured one in MnO, and 7 to 25% below PBEsol+U's in four oxides.", "By symmetry, the optical modes are 24A, seen in both Raman and infrared spectra.", "Only a few kinds of bond are examined in naming a mode's motion, so it may also stretch others.", "The lines are at their harmonic, transverse frequencies. Stability away from Γ wasn't calculated. Intensities are areas, averaged over directions and for a mole of the formula as it's written. A relative one has the largest as 100. Only the main shares of the kinetic energy are given.", "The remaining notes are on the crystal's structure and ground state.", "The crystal's structure is within 0.1 Å of space group P312.", "r²SCAN+U can choose the wrong magnetic order, or give one to a crystal that really has none.", "With a U, an order of the d orbitals can distort a crystal far more than it really does."], "caution": "The crystal's structure or ground state is in some doubt; see the notes after the results.", "structure": {"cell": {"a": 4.994, "b": 5.038, "c": 5.786, "alpha": 89.84, "beta": 89.55, "gamma": 60.61}, "sites": [["Ba", "1a", 0, 0, 0], ["Co", "1a", 0.3301, 0.3272, 0.5013], ["Rh", "1a", 0.6652, 0.6685, 0.5013], ["O", "1a", 0.0071, 0.6154, 0.3177], ["O", "1a", 0.0115, 0.3771, 0.6843], ["O", "1a", 0.3742, 0.0157, 0.3205], ["O", "1a", 0.3749, 0.6124, 0.6815], ["O", "1a", 0.6132, 0.0041, 0.687], ["O", "1a", 0.6191, 0.3737, 0.323]], "relaxed_in": "r²SCAN+U (U = 2.3 eV on Co)", "starting_structure": "a calculated one from the Alexandria database"}, "values": {"infrared_active_lines": 24, "strongest_line_cm-1": 463, "its_intensity_km_per_mol": 3378, "total_intensity_km_per_mol": 9144, "highest_polar_longitudinal_frequency_cm-1": 681, "lines": [{"frequency_cm-1": 88, "symmetry": "A", "relative_intensity": 2, "raman_active": true, "kinetic_energy": "Ba 65%"}, {"frequency_cm-1": 92, "symmetry": "A", "relative_intensity": 2, "raman_active": true, "kinetic_energy": "Ba 65%"}, {"frequency_cm-1": 108, "symmetry": "A", "relative_intensity": 6, "raman_active": true, "kinetic_energy": "Ba 52%, O 36%"}, {"frequency_cm-1": 198, "symmetry": "A", "relative_intensity": 4, "raman_active": true, "kinetic_energy": "Rh 50%, O 32%"}, {"frequency_cm-1": 212, "symmetry": "A", "relative_intensity": 1, "raman_active": true, "kinetic_energy": "O 98%"}, {"frequency_cm-1": 222, "symmetry": "A", "relative_intensity": 0, "raman_active": true, "kinetic_energy": "O 97%"}, {"frequency_cm-1": 264, "symmetry": "A", "relative_intensity": 4, "raman_active": true, "kinetic_energy": "O 57%, Co 34%"}, {"frequency_cm-1": 289, "symmetry": "A", "relative_intensity": 0, "raman_active": true, "kinetic_energy": "O 97%"}, {"frequency_cm-1": 298, "symmetry": "A", "relative_intensity": 9, "raman_active": true, "kinetic_energy": "O 76%, Rh 22%"}, {"frequency_cm-1": 322, "symmetry": "A", "relative_intensity": 2, "raman_active": true, "kinetic_energy": "O 87%"}, {"frequency_cm-1": 355, "symmetry": "A", "relative_intensity": 0, "raman_active": true, "kinetic_energy": "Co 52%, Rh 29%, O 19%"}, {"frequency_cm-1": 364, "symmetry": "A", "relative_intensity": 0, "raman_active": true, "kinetic_energy": "Co 48%, O 27%, Rh 26%"}, {"frequency_cm-1": 463, "symmetry": "A", "relative_intensity": 100, "raman_active": true, "kinetic_energy": "O 76%, Co 21%", "motion": "stretches Co–O"}, {"frequency_cm-1": 481, "symmetry": "A", "relative_intensity": 14, "raman_active": true, "kinetic_energy": "O 96%", "motion": "stretches Co–O"}, {"frequency_cm-1": 489, "symmetry": "A", "relative_intensity": 30, "raman_active": true, "kinetic_energy": "O 92%", "motion": "stretches Co–O"}, {"frequency_cm-1": 517, "symmetry": "A", "relative_intensity": 13, "raman_active": true, "kinetic_energy": "O 96%", "motion": "stretches Co–O"}, {"frequency_cm-1": 521, "symmetry": "A", "relative_intensity": 4, "raman_active": true, "kinetic_energy": "O 92%", "motion": "stretches Co–O and Rh–O"}, {"frequency_cm-1": 531, "symmetry": "A", "relative_intensity": 24, "raman_active": true, "kinetic_energy": "O 82%", "motion": "stretches Rh–O and Co–O"}, {"frequency_cm-1": 554, "symmetry": "A", "relative_intensity": 0, "raman_active": true, "kinetic_energy": "O 95%", "motion": "stretches Rh–O"}, {"frequency_cm-1": 600, "symmetry": "A", "relative_intensity": 21, "raman_active": true, "kinetic_energy": "O 97%", "motion": "stretches Co–O and Rh–O"}, {"frequency_cm-1": 607, "symmetry": "A", "relative_intensity": 24, "raman_active": true, "kinetic_energy": "O 73%", "motion": "stretches Rh–O"}, {"frequency_cm-1": 617, "symmetry": "A", "relative_intensity": 6, "raman_active": true, "kinetic_energy": "O 87%"}, {"frequency_cm-1": 635, "symmetry": "A", "relative_intensity": 3, "raman_active": true, "kinetic_energy": "O 91%", "motion": "stretches Rh–O and Co–O"}, {"frequency_cm-1": 679, "symmetry": "A", "relative_intensity": 0, "raman_active": true, "kinetic_energy": "O 100%", "motion": "stretches Rh–O"}]}, "ground_state": {"method": "r²SCAN+U", "program": "dft", "energy_above_hull_meV_per_atom": 93, "magnetic_order": "antiferromagnetic"}, "notes_on_the_results": {"notes": ["For one entry of the Born tensor of the site Co, r²SCAN+U gives 5.63 e and HSE06 gives 7.86 e. So large a difference is rare in our runs, and either calculation's Born charges may be far off, as may any figure that rests on them.", "The Born charges, as means over directions and each element's atoms, are 3.08 for Ba, 4.13 for Co, 4.91 for Rh and −2.02 for O. A line's dipole needn't follow from the mean Born charges, since their principal values run from 2.09 to 4.62 for Ba, from 0.73 to 6.43 for Co, from 2.49 to 7.47 for Rh and from −4.85 to −0.54 for O.", "The remaining notes are on the crystal's structure and ground state.", "The crystal's relaxation began in space group P312 with 9 atoms in the primitive cell, and didn't keep that symmetry.", "The crystal has moments on Rh, which has no U, and in our tests on such compounds the gap in r²SCAN+U was typically a third of HSE06's.", "The ground state leaves out spin–orbit coupling, which is strong on Rh, and can change or remove the moments, and with them the order and any gap."]}, "run_times": {"this_property": ["r²SCAN+U finite-difference Γ-point phonons with their ground state (18 atoms, 150 k-points, spin-polarised): 31 min on 16 vCPUs (Intel Xeon).", "r²SCAN+U single point with Berry-phase polarisation, 55 runs (18 atoms, 280 k-points, spin-polarised): 36 s to 6.6 min each on 16 vCPUs, summing to 1.8 h.", "HSE06 single point (18 atoms, 32 k-points, spin-polarised): 12 min on 16 vCPUs (Intel Xeon).", "HSE06 DFPT permittivity and Born charges with their ground state (18 atoms, 32 k-points, further k-points of its own for the field's response, spin-polarised): 16 min on 32 vCPUs (Intel Xeon).", "Together these used 48 vCPU-hours."]}}